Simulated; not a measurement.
{"formula": "Pm2P3N7", "space_group": "C2/c", "property": "band gap", "method": {"name": "HSE06, without phonons or spin–orbit coupling", "program": "our DFT code", "known_error": "In our tests on six semiconductors with 4f electrons in the core, HSE06's gap was narrower than the measured one, mostly an edge of absorption, by 0.35 eV on average and by up to 0.6."}, "notes": ["HSE06's band edges were sought on its k-mesh, at points where the ground state's bands lie at or near their edges, and where its own levels pointed to a narrower gap. So a place that symmetry doesn't fix is usually taken from those bands, and is only rough.", "Real 4f levels can lie within the gap, and absorb light below it.", "Coordinates of k are in the reciprocal axes of the conventional cell.", "The remaining notes are on the crystal's structure and ground state.", "Pm is calculated as trivalent, with its 4f electrons held in the core, so their moment and levels are left out. Its PAW file is pslibrary's, regenerated with an added f projector that was set by agreement with VASP."], "structure": {"cell": {"a": 7.777, "b": 10.158, "c": 7.756, "beta": 111.48}, "sites": [["Pm", "8f", 0.2247, 0.0401, 0.4794], ["P", "4e", 0, 0.7427, 0.25], ["P", "8f", 0.1131, 0.2748, 0.1343], ["N", "4e", 0, 0.3502, 0.25], ["N", "8f", 0.0271, 0.3512, 0.9297], ["N", "8f", 0.1054, 0.1197, 0.1354], ["N", "8f", 0.1763, 0.1601, 0.771]], "relaxed_in": "r²SCAN", "starting_structure": "a guess, made by putting other elements into another crystal's structure, and relaxing or resizing it with learned potentials"}, "values": {"band_gap_eV": 3.76, "gap_type": "indirect", "valence_top_at": "zone-boundary point k = (0, 1, 0)", "conduction_bottom_at": "Γ", "least_direct_gap_eV": 4.0, "least_direct_gap_at": "near k = (0.1, 1, 0.12)"}, "ground_state": {"method": "r²SCAN", "program": "our DFT code", "energy_above_hull_meV_per_atom": 0, "band_gap_eV": 2.95, "magnetic_order_without_4f_moments": "none"}, "run_times": {"this_property": ["Our DFT code, HSE06 single point with band energies (24 atoms, 45 k-points, bands at 9 k-points): 7.3 min on 16 vCPUs (Intel Xeon)."]}}